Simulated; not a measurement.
{"fragment": "CH3CCHC(CH3)O", "formula": "C5H7O", "face": "θ-CuAl₂(001)", "about": "Part of a network of reactions for the thermal atomic layer deposition of CuAl2 on itself. The slab was cut from the crystal at rev-vdW-DF2's lattice (a = 6.044, c = 4.870 Å), and is 7.1 Å thick, with its lowest 55% of atoms held and Al outermost. In rev-vdW-DF2 it had the lowest surface energy of 29 endings of 9 low-index faces that aren't polar, each in its smallest cell, at chemical potentials midway between those of the film's equilibria with its two neighbouring solids. In rev-vdW-DF2's tests of this slab with Cl, CO and an adatom, a finer k-mesh than the energies' moved an energy of adsorption by up to 0.07 eV (5.8%), a wider cell (where the site was the same) by 0.02 eV (1.8%), and more held layers by 0.10 eV (8.0%), where the percentages are of those energies' mean size. The film is taken to be this form of the crystal, though it may grow in another, or be amorphous.", "method": "Plane-wave PAW DFT. rev-vdW-DF2 made the structures and vibrations, from starts that learned potentials proposed, and r²SCAN+rVV10, optB88-vdW and RPBE are single points on those structures. optB88-vdW is close kin to rev-vdW-DF2, so their agreement shows little, and RPBE has no dispersion, so it binds large fragments too weakly. A star marks what is adsorbed. Each fragment is alone in its cell on a clean face, where a film that grows is crowded and rough. Energies are electronic, with no zero-point energy unless they say so. The slab is Al64Cu24, with its lowest 48 atoms held, in a cell of 1.46 nm² by 25 Å, with a dipole correction. Its k-mesh is 3×3 for structures and 3×3 for energies, which are extrapolated from a Gaussian smearing of 0.2 eV. Each energy had a search for lower electronic states. rev-vdW-DF2's also tested for a magnet, and the other methods have spin only where it found one. Free molecules and solids were relaxed in rev-vdW-DF2 too, in cells and meshes of their own, and each method has one cutoff for them and the slab. Atoms count as bonded within 1.22 times the sum of their covalent radii plus 0.1 Å, and hollows of different stacking aren't told apart. Wavenumbers are with the slab held still, so by the reduced mass the stretch of a bond to one of its atoms is too low, by up to about half where that atom is much the lighter.", "search": "The learned potential PET-MAD relaxed 112 starts, which were made by docking it at random sites. It then tried 96 changes to the lowest. Another learned potential relaxed 144 more starts. DFT relaxed 5 of the proposed structures.", "known_errors": ["Against 9 binding energies of H, O and small molecules on Ru, Rh and Ir, derived from measurements, the mean absolute error was 0.33 eV (29% of the mean size) in rev-vdW-DF2, 0.49 (43%) in r²SCAN+rVV10, 0.33 (29%) in optB88-vdW and 0.29 (25%) in RPBE. In rev-vdW-DF2, all of them were too strong. RPBE's error is mostly that of NH₃ and two alkanes, which it binds too weakly or not at all. In rev-vdW-DF2, 7 differences between them of over 0.2 eV (0.61 on average) were 25% off, and 100% had the right sign. So rev-vdW-DF2 missed our pass mark (0.2 eV and 25%, with differences under 50% off and 85% right in sign). Trends between faces are barely tested. No measured case had a halogen, a precursor or a large ligand, or was on Mo or a compound.", "A random 75 early fragments were searched again, about three times as hard and from another seed. In rev-vdW-DF2 that found a state over 0.1 eV lower (3% of a mean formation energy) in 6 of them, by at most 0.8 eV. The larger ones among them had had about 50 to 65 starts on PET-MAD, where later ones have 112."], "first_starts_that_became_something_else_on_PET-MAD": {"CH3CCC(CH3)O* + H*": 1, "cyclo[C(CH3)(O)C(CH3)CH]*": 1}, "formation_energy_eV": {"reaction": "5 CH4(g) + H2O(g) → CH3CCHC(CH3)O* + 7.5 H2(g)", "rev-vdW-DF2": 3.4, "r²SCAN+rVV10": 3.95, "optB88-vdW": 3.18, "RPBE": 5.09, "range": "1.91 eV, 49% of their mean size (0.77 eV without RPBE)", "signs": "agree"}, "in_rev-vdW-DF2": {"bonded": "C to 2 Al; C to 1 Al; O to 1 Al", "bonds_to_the_slab_Å": {"C5–Al(s)": [2.03, 2.07], "C6–Al(s)": [2.18], "O13–Al(s)": [1.83]}, "own_bonds_Å": {"C1–C5": 1.54, "C5–C6": 1.51, "C6–C8": 1.41, "C8–C9": 1.5, "C8–O13": 1.31}, "bader_charge_e": -2.24, "bader_charges_e": {"C1": 0.02, "C5": -1.2, "C6": -0.41, "C8": 0.67, "C9": 0.01, "O13": -1.37}, "work_function_eV": {"clean": 4.06, "with_it": 3.78}, "largest_move_of_a_slab_atom_Å": 0.63, "poses_and_their_eV_above_it_on_the_structures_mesh": [["C to 2 Al; C to 1 Al; O to 1 Al", 0.0], ["C to 1 Al (×2); O to 2 Al", 0.03], ["C to 1 Al (×2); O to 2 Al", 0.07], ["C to 2 Al; C to 1 Al; O to 1 Al", 0.09], ["C to 1 Al (×2); O to 2 Al", 0.1]], "structure_Å": "C1 0.00 0.00 2.77; H2 0.89 -0.40 3.28; H3 0.24 1.03 2.44; H4 -0.81 0.07 3.52; C5 -0.43 -0.89 1.58; C6 -0.84 -2.25 2.10; H7 -1.76 -2.29 2.70; C8 0.06 -3.29 2.42; C9 -0.34 -4.44 3.28; H10 0.30 -4.45 4.18; H11 -1.39 -4.40 3.58; H12 -0.15 -5.39 2.74; O13 1.28 -3.32 1.95; Al(s) -1.83 0.01 0.35; Al(s) 0.89 -0.78 0.04; Al(s) -1.43 -3.12 0.19; Al(s) 1.92 -3.77 0.29"}, "run_times": ["a search for a fragment's poses with the learned potential PET-MAD (101 atoms): 745 s on 16 vCPUs (AMD EPYC).", "relaxations with a learned potential, and not DFT (101 atoms): 23 s on one shared H100.", "rev-vdW-DF2 relaxation of a slab, 6 runs (88 to 101 atoms): 45 to 214 s each on 16 vCPUs (AMD EPYC).", "rev-vdW-DF2 single point on a slab, with a search for lower electronic states, 4 runs (88 to 101 atoms): 29 to 292 s each on 16 vCPUs (AMD EPYC).", "r²SCAN+rVV10 single point on a slab, with a search for lower electronic states, 2 runs (88 to 101 atoms): 112 to 139 s each on 16 vCPUs (AMD EPYC).", "optB88-vdW single point on a slab, with a search for lower electronic states, 2 runs (88 to 101 atoms): 32 to 50 s each on 16 vCPUs (AMD EPYC).", "RPBE single point on a slab, with a search for lower electronic states, 2 runs (88 to 101 atoms): 34 to 36 s each on 16 vCPUs (AMD EPYC).", "rev-vdW-DF2 force constants of an adsorbate by finite differences in the DFT code, 3 runs (101 atoms): 528 to 645 s each on 16 vCPUs (AMD EPYC)."]}